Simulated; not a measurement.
{"formula": "Li3Ni3O3F5", "space_group": "Cm", "property": "band gap", "method": {"name": "HSE06, without phonons or spin–orbit coupling", "program": "dft", "known_error": "In our tests on 44 magnetic insulators of 3d metals, HSE06 missed the measured gap, mostly an edge of absorption, by 0.7 eV on average, and was usually too wide."}, "notes": ["The least direct gap is taken within one spin.", "HSE06 can hold up moments and open a false gap in a compound that is really a metal, as many with one d electron or a mixed valence are.", "Coordinates of k are in the reciprocal axes of the conventional cell.", "The remaining notes are on the crystal's structure and ground state.", "r²SCAN+U can choose the wrong magnetic order, or give one to a crystal that really has none."], "caution": "The crystal's structure or ground state is in some doubt; see the notes after the results.", "structure": {"cell": {"a": 10.337, "b": 5.618, "c": 5.801, "beta": 123.97}, "sites": [["Li", "2a", 0, 0, 0], ["Li", "2a", 0.2631, 0, 0.7905], ["Li", "2a", 0.6165, 0, 0.889], ["Ni", "2a", 0.6293, 0, 0.4032], ["Ni", "4b", 0.3787, 0.2464, 0.4058], ["O", "2a", 0.385, 0, 0.6232], ["O", "2a", 0.3982, 0, 0.2108], ["O", "2a", 0.8596, 0, 0.598], ["F", "2a", 0.875, 0, 0.1686], ["F", "4b", 0.1237, 0.2537, 0.6515], ["F", "4b", 0.1351, 0.2588, 0.1476]], "relaxed_in": "r²SCAN+U (U = 2.4 eV on Ni)", "starting_structure": "a calculated one from the Alexandria database"}, "values": {"band_gap_eV": 1.74, "gap_type": "between opposite spins", "valence_top_at": "Γ", "conduction_bottom_at": "zone-boundary point k = (0.5, 0.5, −0.5)", "least_direct_gap_eV": 2.26, "least_direct_gap_at": "zone-boundary point k = (0.5, 0.5, −0.5)", "sizes_of_the_largest_moments_within_atomic_spheres_μB": {"Ni": 1.74, "O": 0.16}}, "ground_state": {"method": "r²SCAN+U", "program": "dft", "energy_above_hull_meV_per_atom": 97, "band_gap_eV": 0.38, "magnetic_order": "ferrimagnetic"}, "notes_on_the_results": {"notes": ["The valence top is in the spin of the positive moments, and the conduction bottom in the other.", "The remaining notes are on the crystal's structure and ground state.", "In rougher runs, whose k-points may differ, another magnetic order lies only 1.1 meV per Ni above the one that is given, and has a gap in r²SCAN+U that is about 0.5 eV wider."]}, "run_times": {"this_property": ["HSE06 single point with band energies (14 atoms, 48 k-points, bands at 3 k-points, spin-polarised): 50 s on 16 vCPUs (Intel Xeon)."]}}